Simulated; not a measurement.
{"formula": "NaBr", "space_group": "Fm-3m", "property": "a first look at the mean thermal expansion and, from orthorhombic up, each axis's", "method": {"name": "quasi-harmonic phonons in a learned potential, starting from the crystal as relaxed in r²SCAN+rVV10", "program": "the learned potential PET-OMat", "settings": {"potential": "PET-OMat"}, "run_in": "PET-OMat", "by_quantity": ["bulk modulus: PET-OMat, Reuss's bound at 300 K, on a structure that the potential relaxed and DFT didn't", "Grüneisen parameter, linear thermal expansion: PET-OMat, quasi-harmonic to first order, on a structure that the potential relaxed and DFT didn't, at 300 K", "heat capacity: PET-OMat, quasi-harmonic to first order, at constant pressure, on a structure that the potential relaxed and DFT didn't, at 300 K"], "in_general": "The potential, not DFT, relaxes the crystal, whose phonons are calculated with it pulled and pushed. Grüneisen's relation gives the expansion, at the volume of 0 K. A potential's phonons can change erratically with strain. Which axis expands most is often wrong. The potential gives the forces and stresses. Our own scripts relax the crystal and take its compliance and force constants by finite differences, phonopy interpolates those, and the scripts sum over the modes.", "caveats": ["This first-order formula was chosen here over the full quasi-harmonic one because it matched measured expansions better, and this crystal may have been among those compared."]}, "notes": ["Thermal expansion, quasi-harmonic to first order, in the learned potential PET-OMat, which learned PBE. The potential itself relaxed the crystal, to 27.55 Å³ per atom, and every value here is for that structure, which DFT didn't relax. The phonons are on a dense mesh, with the crystal pulled and pushed a little. It leaves out electrons, spins, defects, melting and other changes of phase, and any anharmonicity beyond the modes' shift with strain."], "values": {"mean_linear_thermal_expansion_at_300_K_by_a_learned_potential_in_10⁻⁶/K": 49.1, "mean_linear_thermal_expansion_from_300_to_1000_K_by_a_learned_potential_in_10⁻⁶/K": null, "mean_Grüneisen_parameter_at_300_K_by_a_learned_potential": 1.82, "thermal_pressure_coefficient_at_300_K_by_a_learned_potential_in_MPa/K": 2.65, "Reuss_bulk_modulus_at_300_K_by_a_learned_potential_in_GPa": "13.9 (and 19.4 at 0 K without vibrations)", "heat_capacity_at_constant_pressure_at_300_K_by_a_learned_potential_in_J/(K·mol_of_atoms)": 26.4, "thermal_expansion_along_a_at_300_K_by_a_learned_potential_in_10⁻⁶/K": 49.1, "thermal_expansion_along_b_at_300_K_by_a_learned_potential_in_10⁻⁶/K": 49.1, "thermal_expansion_along_c_at_300_K_by_a_learned_potential_in_10⁻⁶/K": 49.1}, "structure": {"cell": {"a": 5.897}, "sites": [["Na", "4a", 0, 0, 0], ["Br", "4b", 0.5, 0.5, 0.5]], "relaxed_in": "r²SCAN+rVV10", "starting_structure": "a measured one from the Crystallography Open Database"}, "notes_on_the_results": {"notes": ["At 300 K the mean linear coefficient is 49.1 × 10⁻⁶/K. The mean coefficient is 40.9 at 100 K, 47.6 at 200 K and 49.6 at 400 K. By 500 K its mean length has changed by over 1.7%, beyond which this first-order theory isn't trusted. At face value, and if the crystal stays solid, it gives an average of 49.9 from 300 to 1000 K, which isn't counted as a result. The modes and the stiffness are kept as at 0 K, so a real crystal's coefficient usually rises further when hot.", "At 300 K the coefficient is the mean Grüneisen parameter, 1.82, times the heat capacity, 1.46 J/(K cm³), over three times the bulk modulus, 18.0 GPa by Reuss's bound, all at the volume that zero-point motion gives at 0 K. The first two multiply to the thermal pressure coefficient, by which the pressure rises at fixed volume: 2.65 MPa/K.", "The lower half of the modes, at 67 cm⁻¹ on average and with 89% of their kinetic energy on Br, have a Grüneisen parameter of 1.24, and add 16.9 × 10⁻⁶/K to the mean coefficient. For the upper half (133 cm⁻¹, 89% on Na) those are 2.42 and 32.2.", "Zero-point motion changes the static crystal's volume by +1.13%, and warming to 300 K by a further +3.53%. That takes the bulk modulus from the static crystal's 19.4 GPa to 13.9. The heat capacity at 300 K is 24.4 J/(K·mol of atoms) at constant volume, and 26.4 at constant pressure."]}, "run_times": {"this_calculation": ["The learned potential PET-OMat, relaxation (2 atoms): 11 s on 4 vCPUs (AMD EPYC).", "The learned potential PET-OMat, relaxation, and quasi-harmonic phonons in supercells (2-atom unit cell): 24 s on 4 vCPUs (AMD EPYC).", "Together these used 2.3 vCPU-minutes."]}}